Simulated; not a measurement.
{"formula": "Ca(SCN)2", "space_group": "C2/c", "property": "shifts of the vibrations at Γ with pressure", "method": {"name": "harmonic modes at Γ, from force constants by perturbation theory in r²SCAN, in cells with 2% less and more volume, with the shape and atoms relaxed", "program": "The DFT code, with our own scripts for the modes and their slopes", "known_error": "In our tests on 14 insulators without moments, half of 62 measured slopes, all under 10 cm⁻¹ per GPa, were met within 0.4, and nine in ten within 1.1."}, "notes": ["A Grüneisen parameter is −d ln ν/d ln V, and a slope is that times the frequency over the bulk modulus, both at zero pressure and 0 K.", "In our tests, two codes' Grüneisen parameters differed by up to 0.15 for lines above 170 cm⁻¹, and mostly by up to 0.4 for those from 90 to 150, and none under 90 was compared. For a line near 90 cm⁻¹ that pressure softens fast, they were −5.9 and −4.4.", "Polar modes are taken at their transverse frequencies.", "The cell's angles change too, so the axes' changes needn't add up to the volume's.", "The remaining notes are on the crystal's structure and ground state.", "The gap in r²SCAN is typically 20 to 30% too narrow, by our tests."], "structure": {"cell": {"a": 9.754, "b": 6.404, "c": 7.761, "beta": 90.29}, "sites": [["Ca", "4e", 0, 0.0883, 0.25], ["C", "8f", 0.1162, 0.3599, 0.8979], ["N", "8f", 0.0566, 0.2128, 0.95], ["S", "8f", 0.2006, 0.4426, 0.3233]], "relaxed_in": "r²SCAN", "starting_structure": "a measured one from the Crystallography Open Database"}, "values": {"highest_mode_slope_cm-1_per_GPa": 7.4, "highest_mode_gruneisen_parameter": 0.11, "least_gruneisen_parameter_of_modes_from_50_cm-1": -0.14, "modes": [{"frequency_cm-1": 80, "symmetry": "Bu", "allowed_in": "infrared", "gruneisen_parameter": 0.3, "slope_cm-1_per_GPa": 0.8, "kinetic_energy_and_motion": "S 63%, Ca 24%"}, {"frequency_cm-1": 81, "symmetry": "Bg", "allowed_in": "Raman", "gruneisen_parameter": 0.5, "slope_cm-1_per_GPa": 1.4, "kinetic_energy_and_motion": "Ca 65%, S 30%"}, {"frequency_cm-1": 84, "symmetry": "Ag", "allowed_in": "Raman", "gruneisen_parameter": 2.2, "slope_cm-1_per_GPa": 6.3, "kinetic_energy_and_motion": "S 87%; shifts SCN groups"}, {"frequency_cm-1": 100, "symmetry": "Bg", "allowed_in": "Raman", "gruneisen_parameter": 1.7, "slope_cm-1_per_GPa": 5.7, "kinetic_energy_and_motion": "S 87%"}, {"frequency_cm-1": 105, "symmetry": "Au", "allowed_in": "infrared", "gruneisen_parameter": 0.9, "slope_cm-1_per_GPa": 3.0, "kinetic_energy_and_motion": "S 91%; shifts SCN groups"}, {"frequency_cm-1": 125, "symmetry": "Ag", "allowed_in": "Raman", "gruneisen_parameter": 0.6, "slope_cm-1_per_GPa": 2.6, "kinetic_energy_and_motion": "Ca 45%, S 42%"}, {"frequency_cm-1": 127, "symmetry": "Bg", "allowed_in": "Raman", "gruneisen_parameter": 0.9, "slope_cm-1_per_GPa": 3.9, "kinetic_energy_and_motion": "N 50%, S 32%, C 17%"}, {"frequency_cm-1": 132, "symmetry": "Au", "allowed_in": "infrared", "gruneisen_parameter": 1.9, "slope_cm-1_per_GPa": 8.4, "kinetic_energy_and_motion": "S 58%, N 21%, C 19%; shifts SCN groups"}, {"frequency_cm-1": 139, "symmetry": "Bu", "allowed_in": "infrared", "gruneisen_parameter": 3.2, "slope_cm-1_per_GPa": 14.9, "kinetic_energy_and_motion": "Ca 57%, S 17%"}, {"frequency_cm-1": 156, "symmetry": "Bg", "allowed_in": "Raman", "gruneisen_parameter": 3.3, "slope_cm-1_per_GPa": 17.0, "kinetic_energy_and_motion": "S 54%, Ca 23%, N 16%"}, {"frequency_cm-1": 157, "symmetry": "Ag", "allowed_in": "Raman", "gruneisen_parameter": 2.0, "slope_cm-1_per_GPa": 10.4, "kinetic_energy_and_motion": "S 57%, N 29%; turns SCN groups"}, {"frequency_cm-1": 161, "symmetry": "Bu", "allowed_in": "infrared", "gruneisen_parameter": 1.1, "slope_cm-1_per_GPa": 5.7, "kinetic_energy_and_motion": "S 44%, Ca 27%, N 18%; shifts SCN groups"}, {"frequency_cm-1": 173, "symmetry": "Ag", "allowed_in": "Raman", "gruneisen_parameter": 0.93, "slope_cm-1_per_GPa": 5.3, "kinetic_energy_and_motion": "S 35%, N 35%, Ca 15%; shifts SCN groups"}, {"frequency_cm-1": 178, "symmetry": "Ag", "allowed_in": "Raman", "gruneisen_parameter": 1.9, "slope_cm-1_per_GPa": 11.3, "kinetic_energy_and_motion": "N 47%, C 24%, S 22%; shifts SCN groups"}, {"frequency_cm-1": 180, "symmetry": "Bg", "allowed_in": "Raman", "gruneisen_parameter": 1.59, "slope_cm-1_per_GPa": 9.6, "kinetic_energy_and_motion": "S 32%, N 29%, C 20%; shifts SCN groups"}, {"frequency_cm-1": 196, "symmetry": "Au", "allowed_in": "infrared", "gruneisen_parameter": 1.56, "slope_cm-1_per_GPa": 10.2, "kinetic_energy_and_motion": "Ca 70%, S 19%"}, {"frequency_cm-1": 201, "symmetry": "Bg", "allowed_in": "Raman", "gruneisen_parameter": 1.54, "slope_cm-1_per_GPa": 10.3, "kinetic_energy_and_motion": "N 63%, C 23%"}, {"frequency_cm-1": 205, "symmetry": "Bu", "allowed_in": "infrared", "gruneisen_parameter": 1.46, "slope_cm-1_per_GPa": 9.9, "kinetic_energy_and_motion": "N 50%, S 40%; turns SCN groups"}, {"frequency_cm-1": 213, "symmetry": "Au", "allowed_in": "infrared", "gruneisen_parameter": 1.04, "slope_cm-1_per_GPa": 7.4, "kinetic_energy_and_motion": "N 61%, S 35%; turns SCN groups"}, {"frequency_cm-1": 224, "symmetry": "Bu", "allowed_in": "infrared", "gruneisen_parameter": 1.59, "slope_cm-1_per_GPa": 11.9, "kinetic_energy_and_motion": "N 47%, Ca 34%, C 17%"}, {"frequency_cm-1": 226, "symmetry": "Bg", "allowed_in": "Raman", "gruneisen_parameter": 1.18, "slope_cm-1_per_GPa": 8.9, "kinetic_energy_and_motion": "Ca 83%"}, {"frequency_cm-1": 235, "symmetry": "Ag", "allowed_in": "Raman", "gruneisen_parameter": 1.91, "slope_cm-1_per_GPa": 15.0, "kinetic_energy_and_motion": "N 57%, C 20%, Ca 19%"}, {"frequency_cm-1": 256, "symmetry": "Au", "allowed_in": "infrared", "gruneisen_parameter": 1.15, "slope_cm-1_per_GPa": 9.8, "kinetic_energy_and_motion": "N 69%, C 28%; turns SCN groups"}, {"frequency_cm-1": 493, "symmetry": "Bu", "allowed_in": "infrared", "gruneisen_parameter": -0.14, "slope_cm-1_per_GPa": -2.3, "kinetic_energy_and_motion": "C 71%, N 23%; bends SCN groups"}, {"frequency_cm-1": 493, "symmetry": "Bg", "allowed_in": "Raman", "gruneisen_parameter": -0.11, "slope_cm-1_per_GPa": -1.9, "kinetic_energy_and_motion": "C 71%, N 24%; bends SCN groups"}, {"frequency_cm-1": 501, "symmetry": "Au", "allowed_in": "infrared", "gruneisen_parameter": -0.08, "slope_cm-1_per_GPa": -1.4, "kinetic_energy_and_motion": "C 74%, N 18%; bends SCN groups"}, {"frequency_cm-1": 504, "symmetry": "Bu", "allowed_in": "infrared", "gruneisen_parameter": -0.08, "slope_cm-1_per_GPa": -1.4, "kinetic_energy_and_motion": "C 70%, N 25%; bends SCN groups"}, {"frequency_cm-1": 509, "symmetry": "Au", "allowed_in": "infrared", "gruneisen_parameter": -0.08, "slope_cm-1_per_GPa": -1.3, "kinetic_energy_and_motion": "C 68%, N 28%; bends SCN groups"}, {"frequency_cm-1": 509, "symmetry": "Ag", "allowed_in": "Raman", "gruneisen_parameter": -0.08, "slope_cm-1_per_GPa": -1.3, "kinetic_energy_and_motion": "C 72%, N 24%; bends SCN groups"}, {"frequency_cm-1": 515, "symmetry": "Bg", "allowed_in": "Raman", "gruneisen_parameter": 0.01, "slope_cm-1_per_GPa": 0.1, "kinetic_energy_and_motion": "C 72%, N 22%; bends SCN groups"}, {"frequency_cm-1": 516, "symmetry": "Ag", "allowed_in": "Raman", "gruneisen_parameter": 0.04, "slope_cm-1_per_GPa": 0.6, "kinetic_energy_and_motion": "C 74%, N 18%; bends SCN groups"}, {"frequency_cm-1": 819, "symmetry": "Au", "allowed_in": "infrared", "gruneisen_parameter": 0.09, "slope_cm-1_per_GPa": 2.4, "kinetic_energy_and_motion": "S 42%, N 39%, C 19%; stretches C–S"}, {"frequency_cm-1": 819, "symmetry": "Bu", "allowed_in": "infrared", "gruneisen_parameter": 0.09, "slope_cm-1_per_GPa": 2.4, "kinetic_energy_and_motion": "S 42%, N 39%, C 19%; stretches C–S"}, {"frequency_cm-1": 824, "symmetry": "Ag", "allowed_in": "Raman", "gruneisen_parameter": 0.1, "slope_cm-1_per_GPa": 2.6, "kinetic_energy_and_motion": "S 41%, N 39%, C 20%; stretches C–S"}, {"frequency_cm-1": 827, "symmetry": "Bg", "allowed_in": "Raman", "gruneisen_parameter": 0.11, "slope_cm-1_per_GPa": 2.9, "kinetic_energy_and_motion": "S 41%, N 39%, C 20%; stretches C–S"}, {"frequency_cm-1": 2074, "symmetry": "Ag", "allowed_in": "Raman", "gruneisen_parameter": 0.11, "slope_cm-1_per_GPa": 7.5, "kinetic_energy_and_motion": "C 61%, N 39%; stretches C–N"}, {"frequency_cm-1": 2079, "symmetry": "Bg", "allowed_in": "Raman", "gruneisen_parameter": 0.12, "slope_cm-1_per_GPa": 8.3, "kinetic_energy_and_motion": "C 61%, N 38%; stretches C–N"}, {"frequency_cm-1": 2082, "symmetry": "Bu", "allowed_in": "infrared", "gruneisen_parameter": 0.1, "slope_cm-1_per_GPa": 6.7, "kinetic_energy_and_motion": "C 62%, N 38%; stretches C–N"}, {"frequency_cm-1": 2088, "symmetry": "Au", "allowed_in": "infrared", "gruneisen_parameter": 0.11, "slope_cm-1_per_GPa": 7.4, "kinetic_energy_and_motion": "C 62%, N 38%; stretches C–N"}], "bulk_modulus_GPa": 30, "percent_change_of_axes_for_1_percent_of_volume": {"a": 0.58, "b": 0.18, "c": 0.24}}, "ground_state": {"method": "r²SCAN", "program": "dft", "energy_above_hull_meV_per_atom": 193, "magnetic_order": "none"}, "notes_on_the_results": {"notes": ["A separate calculation of its harmonic spectrum, by frozen waves, found no imaginary mode at its own wavevectors."]}, "run_times": {"this_property": ["r²SCAN relaxation in a fixed cell, 9 runs (14 atoms, 160 k-points): from 8 s (1 step) to 14 s (5 steps) on 16 vCPUs (AMD EPYC), summing to 1.7 min.", "r²SCAN DFPT Γ-point phonons with their ground state, 3 runs (14 atoms, 48 k-points): 30 to 36 s each on 16 vCPUs (Intel Xeon), summing to 97 s.", "Together these used 53 vCPU-minutes."]}}